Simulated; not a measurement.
{"formula": "Ag2CO3", "space_group": "P2_1/m", "property": "band gap under pressure", "method": {"name": "r²SCAN, from cells of slightly less and more volume with the shape and atoms relaxed, at 0 K", "program": "dft", "known_error": "In our tests of r²SCAN on nine mostly stiff crystals without moments, the gap's dE/d ln V was on average 1.0 eV from the measured one and its dE/dP 7 meV per GPa, though a soft crystal's error per GPa can be many times that."}, "notes": ["The remaining notes are on the crystal's structure and ground state.", "r²SCAN puts Cu's and Ag's filled d levels too high, so such a compound's gap is typically 0.8 to 1.5 eV too narrow, and can close."], "caution": "Some of these results are doubtful; see the notes after them.", "values": {"gap_slope_with_pressure_meV_per_GPa": 13.6, "gap_slope_with_log_volume_eV": -0.63, "least_direct_gap_slope_with_log_volume_eV": -0.59, "hydrostatic_bulk_modulus_GPa": 46.2}, "structure": {"cell": {"a": 3.181, "b": 9.642, "c": 4.905, "beta": 93.65}, "sites": [["Ag", "4f", 0.2363, 0.0716, 0.2007], ["C", "2e", 0.7977, 0.25, 0.7146], ["O", "2e", -0.0256, 0.25, 0.9601], ["O", "4f", 0.2897, 0.6348, 0.4069]], "relaxed_in": "r²SCAN", "starting_structure": "a calculated one from the Alexandria database"}, "ground_state": {"method": "r²SCAN", "program": "dft", "energy_above_hull_meV_per_atom": 0, "band_gap_eV": 0.81, "magnetic_order": "none"}, "notes_on_the_results": {"notes": ["With 2% less and more volume (steps of 0.02 in ln V), and the shape and atoms relaxed, the pressure changes by +0.99 and −0.86 GPa, which is a bulk modulus of 46.2 GPa. Each 1% of volume changes a by 0.66%, b by 0.13% and c by 0.26%, and the angles too.", "The r²SCAN gap changes by +14 meV when squeezed and by −11 meV when stretched, so dE/d ln V is −0.63 eV and dE/dP is 13.6 meV per GPa.", "The least direct gap changes by +14 meV when squeezed and by −10 meV when stretched, so its dE/d ln V is −0.59 eV and its dE/dP is 12.8 meV per GPa.", "A slope of under 1 eV in the volume is within the method's error, so even its sign is unsure."]}, "run_times": {"this_property": ["r²SCAN relaxation in a fixed cell, 9 runs (12 atoms, 252 k-points): from 9 s to 33 s (both of those: 5 steps) on 16 vCPUs, summing to 2.9 min.", "r²SCAN single point with band energies (12 atoms, 160 k-points, bands at 65 k-points): 9 s on 4 vCPUs (AMD EPYC).", "r²SCAN single point with band energies, 2 runs (12 atoms, 160 k-points, bands at 103 k-points): 7 to 8 s each on 16 vCPUs (Intel Xeon).", "Together these used 50 vCPU-minutes."]}}